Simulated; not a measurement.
{"formula": "CuInGeSe4", "space_group": "I-4", "property": "point defect", "of": {"defect": "Al on Ge's site"}, "method": {"name": "r²SCAN+rVV10 supercell at one k-point, searched from several starting structures in PBEsol, corrected for its size, and set against HSE06's band edges", "program": "VASP 6.6.1, with our DFT code for the band edges and the permittivity, and pydefect 0.10.1 for the correction", "known_error": "Twenty-four acceptors' levels were 0.26 eV from measured ones on average, and mostly too deep; formation energies were 0.5 eV off for Schottky and Frenkel pairs, nearly all in halides, and a like calculation of neutral oxygen vacancies was 0.8 eV off."}, "notes": ["Charges from +1 to −1 were calculated, in a supercell of 56 atoms whose images lie 11.5 Å apart. There, at one mean-value k-point, away from Γ, VASP relaxed eight defect structures with PBEsol, and then, with r²SCAN+rVV10, the best at each charge that the defect held. A relaxation stops, often at its first step in the second functional, once it is predicted to gain under 4 meV more in the first or 8 meV in the second, and that gain is counted. One that runs out of steps may have up to 50 meV left. The size correction (after Kumagai and Oba) uses a static permittivity of 10.7 to 11.8 by axis.", "Only the nearest neighbours are listed, so longer bonds may be left out.", "The remaining notes are on the crystal's structure and ground state.", "r²SCAN+rVV10 puts Cu's and Ag's filled d levels too high, so such a compound's gap is typically 0.6 to 1.1 eV too narrow, and can close."], "caution": "Some of these results are doubtful; see the notes after them.", "values": {"host_band_gap_eV": 1.74, "stable_charges": [0, -1], "transition_levels": [{"charges": "0/-1", "above_valence_band_eV": 0.07, "below_conduction_band_eV": 1.67, "kind": "shallow acceptor"}], "formation_energy_with_fermi_level_at_valence_band_top_eV": {"0": 0.88, "-1": 0.95}, "formation_energy_with_fermi_level_in_mid_gap_eV": 0.09, "growth_for_these_energies": {"favours_the_defect": "most", "chemical_potentials_from_elements_at_0_K_eV": {"Al": -2.55, "Ge": -0.94}, "in_equilibrium_with": ["elemental Se", "solid Cu₃GeSe₄ from OQMD", "solid CuIn₅Se₈ (structure by analogy)", "solid InAlSe₃ from the Materials Project"]}}, "structure": {"cell": {"a": 5.744, "c": 10.655}, "sites": [["Cu", "2a", 0, 0, 0], ["In", "2b", 0, 0, 0.5], ["Ge", "2c", 0, 0.5, 0.25], ["Se", "8g", 0.2372, 0.232, 0.137]], "relaxed_in": "r²SCAN+rVV10", "starting_structure": "a calculated one from the Materials Project"}, "ground_state": {"method": "r²SCAN+rVV10", "program": "our DFT code", "energy_above_hull_meV_per_atom": 0, "magnetic_order": "none"}, "notes_on_the_results": {"notes": ["Aligned by the mean electrostatic potential, HSE06's valence-band top lies 0.46 eV below r²SCAN+rVV10's, and its conduction-band bottom 0.23 eV above r²SCAN+rVV10's, whose gap is 1.05 eV with the supercell's settings. Unless it is said below, a deep level stays put while those edges move, so its depth changes by that edge's shift.", "The level (0/−1) is shallow: no deeper state of its hole was found by a search that began in PBEsol, and a hydrogen-like model with a calculated band mass of 0.63 free-electron masses binds it by roughly 0.071 eV.", "At a charge of −1, it has 4 Se at 2.39 Å, where Ge had 4 Se at 2.38 Å.", "With the Fermi level less than 0.78 eV below the conduction-band bottom its energy is below zero, so it would form until it had pushed the Fermi level back.", "Another form of this crystal is 2 meV per atom lower, so this one may be unstable to a distortion that this supercell can't hold."]}, "run_times": {"this_property": ["Our DFT code, r²SCAN single point, 2 runs (7 atoms): 8 s (4×4×4 k-mesh) and 12 s (245 k-points) on 4 vCPUs (AMD EPYC).", "Our DFT code, r²SCAN single point with band energies, 3 runs (7 atoms): from 7 s (4×4×4 k-mesh, bands at 3 k-points) to 14 s (4×4×4 k-mesh, bands at 62 k-points) on 4 vCPUs (AMD EPYC), summing to 28 s.", "Our DFT code, HSE06 single point with band energies (7 atoms, 5×5×5 k-mesh, bands at 2 k-points): 84 s on 16 vCPUs (AMD EPYC).", "Our DFT code, r²SCAN DFPT Γ-point phonons, permittivity and Born charges with their ground state (7 atoms, 128 k-points, 9×9×9 k-mesh for the density and further k-points of its own for the field's response): 6.8 min on 4 vCPUs (Intel Xeon 6975P-C).", "pydefect, finite-size charge corrections, 7 runs: 2 to 3 s each on 4 vCPUs (AMD EPYC), summing to 18 s.", "Its runs, timed or not, include those on the perfect crystal, and any on an element, but not those behind its hull of competing phases."]}}